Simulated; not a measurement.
{"formula": "NbAgGa2", "space_group": "P4/mmm", "property": "orbital make-up of the electronic states", "method": {"name": "r²SCAN, with Löwdin's projections of the states", "program": "our DFT code", "known_error": "In our tests on 61 crystals, our DFT code and VASP agreed within 0.05 eV on a centre and 1 point on a share nine times in ten, but another choice of orbitals often changes a share by 10 to 60% of itself, and typically moves a centre by 0.1 eV, or by 0.3 for an early metal's d and 0.7 for a metal's p."}, "notes": ["Our DFT code projects the states on free atoms' orbitals, made orthogonal by Löwdin's method, and our own script averages over energy, so counts and shares are approximate.", "A shell's centre is the mean energy of the middle 80% of its filled states, over all its element's atoms, and its marks are the means around their 10% and 90% points. Its count includes its share of the bonds, so a formally empty shell has one too.", "Energies are from the Fermi level, and states are counted down to −12 eV, or −17 for Nb 4d, Ga 4s and Ga 4p. A shell may have gaps between its marks, so its centre is a mean and needn't be a level. Weight in a distant band can pull a mark far out, and the centre too.", "Densities of states are of both spins, and are converged to about 5%, except beside narrow peaks and in dips. Those at the Fermi level are averaged over about 0.1 eV, so beside a steep edge they take in its tail.", "The rest of the states lies in shells that aren't named, such as most elements' outer s, or in no orbital, as between the atoms. Most metals' empty p shells aren't projected on, so their neighbours' counts and shares take in part of that weight."], "values": {"filled_shells": {"Nb 4d": {"electrons_per_atom": 4.6, "centre_eV": -2.39, "lower_mark_eV": -6.5, "upper_mark_eV": -0.6}, "Ag 4d": {"electrons_per_atom": 9.7, "centre_eV": -5.7, "lower_mark_eV": -6.7, "upper_mark_eV": -3.9}, "Ga 4s": {"electrons_per_atom": 1.1, "centre_eV": -7.16, "lower_mark_eV": -9.8, "upper_mark_eV": -2.9}, "Ga 4p": {"electrons_per_atom": 2.2, "centre_eV": -3.97, "lower_mark_eV": -8.2, "upper_mark_eV": -1.3}}, "states_at_the_fermi_level_per_eV_per_atom": 0.23, "mean_states_per_eV_per_atom_in_ranges_from_the_fermi_level": {"−1.5 to 0 eV": 0.39, "−0.3 to 0 eV": 0.27, "0 to 0.3 eV": 0.23, "0 to 1.5 eV": 0.53}, "shares_at_the_fermi_level_percent": {"Nb 4d": 62, "Ga 4p": 21, "Ga 4s": 7, "Ag 4d": 4, "the rest": 5}, "states_at_the_fermi_level_per_eV_per_atom_of_its_element": {"Nb 4d": 0.57, "Ag 4d": 0.039, "Ga 4s": 0.032, "Ga 4p": 0.095}}, "structure": {"cell": {"a": 4.136, "c": 3.781}, "sites": [["Nb", "1a", 0, 0, 0], ["Ag", "1c", 0.5, 0.5, 0], ["Ga", "2e", 0, 0.5, 0.5]], "relaxed_in": "r²SCAN", "starting_structure": "a calculated one from the Alexandria database"}, "ground_state": {"method": "r²SCAN", "program": "our DFT code", "energy_above_hull_meV_per_atom": 101, "magnetic_order": "none"}, "notes_on_the_results": {"notes": ["Within 1.5 eV of the Fermi level the density of states, per eV and atom and averaged over about 0.1 eV, is highest (0.76) at +1.35 eV. Within 1.5 eV of the Fermi level it is lowest (0.22) at +0.10 eV."]}, "run_times": {"this_property": ["Our DFT code, r²SCAN single point with density of states (4 atoms, 9×9×9 k-mesh, 4,352-point k-mesh for the density of states): 24 s on 4 vCPUs (AMD EPYC)."]}}